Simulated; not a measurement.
{"formula": "Sr4GeBr4", "space_group": "C2/m", "property": "Bader charges", "method": {"name": "r²SCAN+rVV10, with Bader's analysis of the density", "program": "our DFT code", "known_error": "In our tests on over 100 crystals, our DFT code's and VASP's mean charges of an element differed by 0.01 e in the median, and by about 0.3 e at most, in perchlorates, where our DFT code's match a calculation with all the electrons."}, "notes": ["A Bader charge is not an oxidation state: in a salt it's usually smaller, and in an alloy it also counts how the atoms share the space.", "Our own script averages the atoms' charges, and gives any maximum of the density on a bond between two like atoms of a non-metal or metalloid to those atoms."], "caution": "The crystal's structure or ground state is in some doubt; see the notes after the results.", "structure": {"cell": {"a": 15.005, "b": 4.543, "c": 10.69, "beta": 118.62}, "sites": [["Sr", "4i", 0.1876, 0, 0.2833], ["Sr", "4i", 0.4159, 0, 0.1043], ["Ge", "2a", 0, 0, 0], ["Br", "4i", 0.2012, 0, 0.8008], ["Br", "4i", 0.3835, 0, 0.5836]], "relaxed_in": "r²SCAN+rVV10", "starting_structure": "a calculated one from the Alexandria database"}, "values": {"mean_charges_e": {"Sr": 1.46, "Ge": -2.39, "Br": -0.86}, "mean_basin_volumes_Å3": {"Sr": 21.1, "Ge": 49.7, "Br": 44.3}}, "ground_state": {"method": "r²SCAN+rVV10", "program": "our DFT code", "energy_above_hull_meV_per_atom": 6, "magnetic_order": "none"}, "notes_on_the_results": {"notes": ["The basins leave out 3% of the cell, where the density is under 0.001 electrons per bohr³.", "The remaining notes are on the crystal's structure and ground state.", "At its size, the gap in r²SCAN+rVV10 is typically 20 to 40% too narrow, by our tests, and can be under half the real one."]}, "run_times": {"this_property": ["Our DFT code, r²SCAN+rVV10 single point with Bader charges (9 atoms, 120 k-points): 30 s on 4 vCPUs (Intel Xeon)."]}}